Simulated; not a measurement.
{"formula": "Mg9Cu2Al3Si7", "space_group": "P-6", "property": "Bader charges", "method": {"name": "r²SCAN, with Bader's analysis of the density", "program": "our DFT code", "known_error": "In our tests on over 100 crystals, our DFT code's and VASP's mean charges of an element differed by 0.01 e in the median, and by about 0.3 e at most, in perchlorates, where our DFT code's match a calculation with all the electrons."}, "notes": ["Sites are numbered by element in the order of the structure's list, and are given only where an element's atoms differ by 0.05 e or more.", "A Bader charge is not an oxidation state: in a salt it's usually smaller, and in an alloy it also counts how the atoms share the space.", "Our own script averages the atoms' charges, and gives any maximum of the density on a bond between two like atoms of a non-metal or metalloid to those atoms.", "Electrons between the atoms, as in an electride, count as an atom's unless the density has a maximum there."], "structure": {"cell": {"a": 10.369, "c": 3.998}, "sites": [["Mg", "3j", 0.1887, 0.4765, 0], ["Mg", "3j", 0.4676, 0.3385, 0], ["Mg", "3k", 0.0308, 0.8362, 0.5], ["Cu", "1a", 0, 0, 0], ["Cu", "1d", "1/3", "2/3", 0.5], ["Al", "3k", 0.4159, 0.0874, 0.5], ["Si", "1f", "2/3", "1/3", 0.5], ["Si", "3j", 0.2468, 0.0446, 0], ["Si", "3k", 0.0838, 0.6065, 0.5]], "relaxed_in": "r²SCAN", "starting_structure": "a calculated one from the Open Quantum Materials Database"}, "values": {"mean_charges_e": {"Mg": 1.59, "Cu": -1.28, "Al": 1.62, "Si": -2.37}, "charges_of_unlike_sites_e": {"Cu1": -1.22, "Cu2": -1.34, "Si1": -2.75, "Si2": -2.39, "Si3": -2.24}, "mean_basin_volumes_Å3": {"Mg": 6.5, "Cu": 20.9, "Al": 9.4, "Si": 34.9}}, "ground_state": {"method": "r²SCAN", "program": "our DFT code", "energy_above_hull_meV_per_atom": 21, "magnetic_order": "none"}, "run_times": {"this_property": ["Our DFT code, r²SCAN single point with Bader charges (21 atoms, 325 k-points): 21 s on 16 vCPUs (AMD EPYC)."]}}